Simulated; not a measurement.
{"formula": "Sr4Rh3C5", "space_group": "C2/m", "property": "Bader charges", "method": {"name": "r²SCAN, with Bader's analysis of the density", "program": "our DFT code", "known_error": "In our tests on over 100 crystals, our DFT code's and VASP's mean charges of an element differed by 0.01 e in the median, and by about 0.3 e at most, in perchlorates, where our DFT code's match a calculation with all the electrons."}, "notes": ["Sites are numbered by element in the order of the structure's list, and are given only where an element's atoms differ by 0.05 e or more.", "A Bader charge is not an oxidation state: in a salt it's usually smaller, and in an alloy it also counts how the atoms share the space.", "Our own script averages the atoms' charges, and gives any maximum of the density on a bond between two like atoms of a non-metal or metalloid to those atoms.", "Electrons between the atoms, as in an electride, count as an atom's unless the density has a maximum there."], "values": {"mean_charges_e": {"Sr": 1.44, "Rh": -0.45, "C": -0.88}, "charges_of_unlike_sites_e": {"Rh1": -0.32, "Rh2": -0.52, "C1": -0.94, "C2": -0.8, "C3": -0.93}, "mean_basin_volumes_Å3": {"Sr": 19.2, "Rh": 24.9, "C": 15.3}}, "structure": {"cell": {"a": 11.678, "b": 3.995, "c": 10.524, "beta": 111.53}, "sites": [["Sr", "4i", 0.0975, 0, 0.3969], ["Sr", "4i", 0.2538, 0, 0.8391], ["Rh", "2a", 0, 0, 0], ["Rh", "4i", 0.4587, 0, 0.1652], ["C", "2b", 0, 0.5, 0], ["C", "4i", 0.3307, 0, 0.3929], ["C", "4i", 0.3946, 0, 0.3163]], "relaxed_in": "r²SCAN", "starting_structure": "a calculated one, made by putting other elements into a structure from the Materials Project or the Crystallography Open Database and relaxing it with the learned potential PET-OMat"}, "ground_state": {"method": "r²SCAN", "program": "our DFT code", "energy_above_hull_meV_per_atom": 0, "magnetic_order": "none"}, "run_times": {"this_property": ["Our DFT code, r²SCAN single point with Bader charges (12 atoms, 432 k-points): 18 s on 16 vCPUs (AMD EPYC)."]}}